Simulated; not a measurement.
{"what": "Modifying a surface, as before an etch: added I, on bare Ir(100)", "coverage": "16 I atoms in the cell, which is 13.6 per nm², or 1 for each (1×1) cell of the unreconstructed face", "series": "The coverage changes, through 1, 4, 8, 12 and 16 in the cell.", "method": "Plane-wave PAW DFT in our DFT code, with a smooth cutoff centred on 570 eV, a Γ-centred 3×3 mesh, a dipole correction, and Gaussian smearing of 0.2 eV, extrapolated to zero. Slabs and gases were relaxed in r²SCAN+rVV10. RPBE and rev-vdW-DF2 are single points on the r²SCAN+rVV10 structures and lattice, and of those only rev-vdW-DF2 has dispersion. The cell keeps the untreated lattice, so a modified layer can be strained. Energies have no zero-point, thermal or spin–orbit terms, and none is a barrier. Each slab's energy had a search for lower electronic states, spin-polarised ones included. Each gas is the lowest of a few shapes, in each functional's own lowest spin, which needn't be the measured ground state.", "starting_surface": "Ir₈₀, over 117.6 Å². The slab was cut from the bulk crystal, with 5 atomic layers. The lowest 2 are held at the bulk's places. It lacks any reconstruction that needs a larger cell or another number of atoms, which the real clean face can have.", "search": "Basin hopping with short anneals, on the learned potentials PET-MAD-XS and PET-MAD-S (1.6), which have no spin, tried 29,221 structures, with the added atoms on the surface, in its bonds and beneath it. From the lowest, 200 more were tried on another learned potential. The lowest structures on like materials, at a lower coverage (repeated at other sites) and with other added elements were also tried here, first on a learned potential. The surface's own atoms could move, but none was added or lost. A structure didn't count if a molecule had come off, if two like added atoms had bonded, if one lay among the held atoms, or if it stood over 6 Å above the starting top. DFT calculated 18 of them and relaxed 2, with PET-MAD-S choosing the optimiser's steps. DFT ranked them without spin, apart from the few that had a search for lower states, and then tried 8 of the others again with spin. The lowest in this cell needn't be the real surface's form, nor one that it can reach.", "known_errors": "This kind's check against measurements passed for structures, and missed for energies and levels. In r²SCAN+rVV10, 25 bond lengths of adatoms on metals, Si and Ge were off by a mean 1.3% (0.03 Å), and the commonest site was right in all 30 layers, though for I on Ni(100) the lowest structure was a rebuilt one, and not the measured overlayer. It overbound H, O, Cl and I on metals by a mean 12% of the bond to the free atom (0.41 eV in 14 cases, against a mark of 8%), and by 28% in the four with a halogen. On those 14, rev-vdW-DF2 erred by 12% and RPBE by 5%. They take the lowest calculated coverage, which can be below the measured one. In r²SCAN+rVV10, eight changes of a work function, ionisation energy or electron affinity were off by a mean 38% (0.51 eV, against a mark of 25%), and 11 of 12 measured signs were right. The largest error was 87% (2.6 eV), for O on diamond, where the search found a rebuilt layer that the real surface needn't have. Against nine measured enthalpies of reactions among main-group gases, the bare electronic energies were off by a mean 2% (0.16 eV) in r²SCAN+rVV10, 8% in RPBE, 5% in rev-vdW-DF2 and 2% in HSE06. Against four of tungsten's fluorides, which also lack spin–orbit coupling, r²SCAN+rVV10 overbound by a mean 7% (0.9 eV). Removal energies haven't been checked against measurements, and aren't etch rates. They can jump by several eV between coverages, with how well the hole heals. Of about 1,600 whose remaining atoms another calculation also reached, a fifth were over 10% lower with the rest in its lowest known form. RPBE's removal energies can be far below the others'. In one test each on Si, TiN and HfO₂, relaxing the slabs in RPBE at its own volume raised them by 1, 5 and 19% (up to 0.65 eV), which closed under a fifth of that difference. A second search, twice as hard and from another seed, ended over 0.05 eV a cell above or below the first in 3 of 78 plain overlayers, and in 33 of 76 rebuilt layers. Those 33 differed by a median 3% of the mean reaction energy (0.04 eV), and four by over 10%. On the same structures and one k-point, VASP differed from our DFT code by a mean 0.7% in both 173 reaction energies (0.01 eV) and 100 removal energies (0.03 eV). Lower structures can still have been missed. A rebuilt layer's shift of levels depends on the structure that its search ended in, which all the methods share. In 76 such layers a second search moved it by a mean 22% (0.24 eV) in r²SCAN+rVV10, and by up to 2 eV, with a change of sign. It moved 78 plain overlayers' shifts by a mean 4%, and seven of those by 0.05 to 0.5 eV.", "lowest_structure_in_r²SCAN+rVV10": "Back bonds broken in the cell: 16. Added atoms that lie beneath a neighbour: 2. Atoms other than H, N, O, S and halogens that lie over 1.2 Å from the starting places that they best match: 2 Ir (up to 4.6 Å; 2 lifted by over 1.5 Å, and at most 4.2).", "reaction_energies_eV (negative is downhill)": [{"reaction": "1/2 I₂(g) → I(surface)", "mean_from_the_starting_surface": {"r²SCAN+rVV10": -1.28, "RPBE": -0.49, "rev-vdW-DF2": -1.09}, "methods_on_its_sign": "they agree", "mean_from_12_to_16_in_the_cell": {"r²SCAN+rVV10": -0.49, "RPBE": 0.32, "rev-vdW-DF2": -0.31}}, {"reaction": "I(g) → I(surface)", "mean_from_the_starting_surface": {"r²SCAN+rVV10": -2.32, "RPBE": -1.49, "rev-vdW-DF2": -2.2}, "methods_on_its_sign": "they agree"}, {"reaction": "HI(g) → I(surface) + 1/2 H₂(g)", "mean_from_the_starting_surface": {"r²SCAN+rVV10": -1.23, "RPBE": -0.45, "rev-vdW-DF2": -1.08}, "methods_on_its_sign": "they agree"}], "taking_off_an_atom": {"about": "The energy to take one atom of the surface into the gas, alone or with ligands from within 5 Å. PET-MAD-S ranked up to 12 unlike atoms that have enough within that reach, mostly with only their own and the nearest others, and DFT relaxed what the easiest of those left behind. That had no further search, so each value is an upper bound on its reaction's energy in this cell. A lone atom was taken from a modified site. Bonds and moves are net changes, since a like atom can drop into the hole. Only these products were tried.", "from_this_surface": [{"leaves_as": "IrI₄(g)", "its_unpaired_electrons_in_r²SCAN+rVV10": 1, "energy_eV": {"r²SCAN+rVV10": 2.34, "RPBE": -0.72, "rev-vdW-DF2": 2.13}, "methods_on_the_sign": "they disagree, though the two with dispersion agree", "bonds_cut": {"Ir–I": 1}, "its_ligands": "It had 4 of its 4 ligands already.", "atoms_tried": 2, "largest_move_of_the_rest_Å": 0.27}], "from_the_starting_surface": [{"leaves_as": "Ir(g)", "its_unpaired_electrons_in_r²SCAN+rVV10": 3, "energy_eV": {"r²SCAN+rVV10": 8.32, "RPBE": 7.08, "rev-vdW-DF2": 8.44}, "methods_on_the_sign": "they agree", "bonds_cut": {"Ir–Ir": 8}, "atoms_tried": 1, "largest_move_of_the_rest_Å": 0.06}], "gave_no_value": ["IrI₃"]}, "the_modified_layer": {"about": "All in r²SCAN+rVV10, as means over each group. For the surface's own atoms, two numbers are the values before and after the modification. Bonds are judged by distance. A back bond joins two of the starting surface's atoms, other than H and terminal groups, and counts as broken once it's 25% longer or another atom has gone into it. ICOHP (more negative for a stronger covalent bond, and not a bond energy) and the bond order ICOBI come from our DFT code's own, still provisional projection, and compare only between bonds of the same elements. Bader's charges are left out where their basins are in doubt. Löwdin's depend on the projection, and show only trends.", "added_atoms": [{"atoms": "8 I, bonded to 1 Ir", "height_over_those_Å": 0.3, "Bader_charge_e": -0.23, "Löwdin_charge_e": -0.23, "I–Ir": {"length_Å": 2.638, "ICOHP_eV": -2.54, "ICOBI": 0.51}}, {"atoms": "4 I, bonded to 4 Ir", "height_over_those_Å": 1.93, "Bader_charge_e": 0.2, "Löwdin_charge_e": 0.34, "I–Ir": {"length_Å": 2.721, "range_Å": [2.69, 2.74], "ICOHP_eV": -1.67, "ICOBI": 0.27}}, {"atoms": "2 I, bonded to 3 Ir", "height_over_those_Å": 1.85, "Bader_charge_e": 0.14, "Löwdin_charge_e": 0.26, "I–Ir": {"length_Å": 2.666, "range_Å": [2.65, 2.7], "ICOHP_eV": -2.04, "ICOBI": 0.34}}, {"atoms": "2 I, bonded to 4 Ir, with at least one of those over 0.6 Å above it", "height_over_those_Å": 0.65, "Bader_charge_e": 0.31, "Löwdin_charge_e": 0.49, "I–Ir": {"length_Å": 2.64, "range_Å": [2.5, 2.87], "ICOHP_eV": -2.14, "ICOBI": 0.34}}], "lowest_and_highest_added_atom_over_the_starting_top_Å": [1.7, 4.56], "mean_distance_to_the_nearest_like_added_atom_Å": {"I": 3.6}, "the_surface's_atoms": [{"atoms": "14 Ir, bonded to 2 I of the added atoms", "rise_Å": 0.03, "Bader_charge_e": [-0.06, -0.04], "change_of_Löwdin_charge_e": 0.02, "back_bonds_an_atom": {"before": 8.0, "kept": 7.4, "broken": 0.6}, "kept_back_bonds": {"to": "Ir", "length_Å": [2.67, 2.686], "ICOHP_eV": [-1.61, -1.53], "ICOBI": [0.295, 0.268]}}, {"atoms": "2 lifted Ir, bonded to 5 I of the added atoms", "rise_Å": 4.17, "Bader_charge_e": [-0.06, 0.11], "change_of_Löwdin_charge_e": 0.16, "back_bonds_an_atom": {"before": 8.0, "kept": 0.0, "broken": 8.0}}], "broken_back_bonds_in_the_cell": 16}, "levels_eV": {"work_function_before_and_after": {"r²SCAN+rVV10": [5.73, 5.81], "RPBE": [5.4, 5.47], "rev-vdW-DF2": [5.8, 5.75]}, "its_change": {"r²SCAN+rVV10": 0.08, "RPBE": 0.07, "rev-vdW-DF2": -0.06}}, "other_structures": {"others_that_r²SCAN+rVV10_relaxed_to_within_0.01_to_0.2_eV_a_cell": 0}, "structure": {"about": "Relaxed in r²SCAN+rVV10, in Cartesian Å, and without its 32 deepest atoms.", "cell": [[10.844, 0.0, 0.0], [0.0, 10.844, 0.0], [0.0, 0.0, 27.0]], "added": ["I 10.74 2.70 14.15", "I 5.32 8.12 14.15", "I 8.08 0.09 14.14", "I 2.66 5.52 14.14", "I 5.51 2.73 13.98", "I 0.08 8.15 13.98", "I 8.16 5.33 13.97", "I 2.73 10.75 13.97", "I 5.41 0.01 11.56", "I 10.83 5.43 11.56", "I 8.11 8.16 11.53", "I 2.69 2.73 11.53", "I 10.84 0.00 11.46", "I 5.42 5.42 11.46", "I 3.00 7.84 11.29", "I 8.42 2.42 11.29"], "others": ["Ir 8.12 2.71 13.76", "Ir 2.70 8.13 13.76", "Ir 9.49 6.78 9.62", "Ir 4.06 1.36 9.62", "Ir 4.08 4.07 9.62", "Ir 9.50 9.49 9.62", "Ir 6.78 6.76 9.62", "Ir 1.36 1.34 9.62", "Ir 6.77 9.49 9.62", "Ir 1.35 4.07 9.62", "Ir 6.76 1.36 9.60", "Ir 9.49 4.09 9.60", "Ir 1.34 6.78 9.60", "Ir 4.06 9.51 9.60", "Ir 6.79 4.05 9.59", "Ir 1.37 9.48 9.59", "Ir 5.41 5.44 7.80", "Ir 10.83 0.02 7.80", "Ir 8.13 8.13 7.79", "Ir 2.71 2.71 7.79", "Ir 8.15 2.70 7.78", "Ir 2.72 8.12 7.78", "Ir 5.42 10.84 7.77", "Ir 0.00 5.42 7.77", "Ir 8.15 0.02 7.76", "Ir 2.73 5.44 7.76", "Ir 5.41 8.11 7.76", "Ir 10.83 2.69 7.76", "Ir 5.43 2.72 7.72", "Ir 8.12 5.42 7.72", "Ir 2.70 10.84 7.72", "Ir 0.00 8.14 7.72", "Ir 4.07 6.77 5.86", "Ir 9.49 1.35 5.86", "Ir 4.06 1.36 5.83", "Ir 9.49 6.78 5.83", "Ir 6.78 1.36 5.83", "Ir 1.36 6.78 5.83", "Ir 4.07 9.48 5.83", "Ir 9.49 4.06 5.83", "Ir 6.77 6.78 5.83", "Ir 4.07 4.07 5.83", "Ir 1.35 1.36 5.83", "Ir 9.49 9.49 5.83", "Ir 6.78 9.49 5.83", "Ir 1.35 4.07 5.83", "Ir 6.78 4.07 5.82", "Ir 1.35 9.49 5.82"]}, "run_times": ["r²SCAN+rVV10 relaxation of the starting surface in our DFT code, with other functionals' single points (80 atoms): 6,289 s on 16 vCPUs (Intel Xeon).", "r²SCAN+rVV10 relaxations of a gas in our DFT code, with other functionals' single points, 6 runs (1 to 5 atoms): 29 to 5,753 s each on 8 vCPUs (AMD EPYC, Intel Xeon).", "relaxations with the treatment undone, on the learned potential PET-MAD-S (1.6): 31 s on 32 vCPUs (Intel Xeon).", "r²SCAN+rVV10 relaxations of the surfaces that products leave behind, in our DFT code, with other functionals' single points, 3 runs (79 to 92 atoms): 321 to 3,381 s each on 32 vCPUs (AMD EPYC, Intel Xeon, Intel Xeon 6975P-C).", "basin hopping on the learned potentials PET-MAD-XS and PET-MAD-S (1.6), 2 runs (96 atoms): 2,560 to 4,851 s each on 16 vCPUs (AMD EPYC, Intel Xeon).", "random changes to structures, with no calculation: 8 s on 4 vCPUs (AMD EPYC).", "relaxations with a learned potential, and not DFT, 6 runs (96 atoms): 1 to 21 s each on one shared H100.", "r²SCAN+rVV10 relaxations of a coverage's candidates in our DFT code, with other functionals' single points, 2 runs (96 atoms): 5,396 to 7,295 s each on 32 vCPUs (Intel Xeon).", "a look for atoms to remove, on the learned potential PET-MAD-S (1.6): 22 s on 32 vCPUs (AMD EPYC 9755)."]}